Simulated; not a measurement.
{"formula": "BaAg2PdF6", "space_group": "C2/m", "property": "point defect", "of": {"defect": "interstitial Ba"}, "method": {"name": "r²SCAN supercell at one k-point, searched from several starting structures in PBEsol, corrected for its size, and set against HSE06's band edges", "program": "VASP 6.6.1, with our DFT code for the band edges and the permittivity, and pydefect 0.10.1 for the correction"}, "notes": ["Charges from +2 to 0 were calculated, in a supercell of 60 atoms whose images lie 9.9 Å apart. There, at one mean-value k-point, away from Γ, VASP relaxed nine defect structures with PBEsol, and then, with r²SCAN, the best at each charge that the defect held. A relaxation stops, often at its first step in the second functional, once it is predicted to gain under 4 meV more in the first or 8 meV in the second, and that gain is counted. One that runs out of steps may have up to 50 meV left. The size correction (after Kumagai and Oba) uses a static permittivity of 6.7 to 9.4 by axis.", "Only its likeliest places were calculated, so a lower one may have been missed. Only the nearest neighbours are listed, so longer bonds may be left out.", "The remaining notes are on the crystal's structure and ground state.", "r²SCAN puts Cu's and Ag's filled d levels too high, so such a compound's gap is typically 1 to 2 eV too narrow, and can close."], "caution": "Some of these results are doubtful; see the notes after them.", "structure": {"cell": {"a": 9.145, "b": 5.772, "c": 6.689, "beta": 114.13}, "sites": [["Ag", "4i", 0.213, 0, 0.6998], ["Ba", "2a", 0, 0, 0], ["Pd", "2d", 0, 0.5, 0.5], ["F", "4e", 0.25, 0.25, 0], ["F", "8j", 0.0815, 0.2552, 0.3659]], "relaxed_in": "r²SCAN", "starting_structure": "a calculated one from the Alexandria database"}, "values": {"stable_charges": null, "transition_levels": null, "formation_energy_with_fermi_level_at_valence_band_top_eV": null, "formation_energy_with_fermi_level_in_mid_gap_eV": null}, "ground_state": {"method": "r²SCAN", "program": "our DFT code", "energy_above_hull_meV_per_atom": 66, "magnetic_order": "none"}, "notes_on_the_results": {"notes": ["The band edges are HSE06's, by our DFT code, 3.3 eV apart. Aligned by the mean electrostatic potential, HSE06's valence-band top lies 0.98 eV below r²SCAN's, and its conduction-band bottom 0.90 eV above r²SCAN's, whose gap is 1.41 eV with the supercell's settings. Unless it is said below, a deep level stays put while those edges move, so its depth changes by that edge's shift.", "The defect's levels aren't settled, since at a charge of +1 and 0 the whole cell rearranged. Started from the same rearrangement, the perfect supercell gains nothing that matters in PBEsol, so the rearrangement is the defect's own, and reaches too far for this cell.", "The study goes on without counting those runs of the defect, so none of the numbers below is settled. As the Fermi level rises through the gap, the defect's charge goes from +2 to +1, then 0. (+2/+1) lies 1.24 eV above the valence-band top and 2.05 eV below the conduction-band bottom. (+1/0) isn't settled: at a charge of 0, a state that holds its electron may be missing. It isn't known whether the defect can turn negative.", "At a charge of +2, it has 8 F at 2.58 to 2.70 Å and 1 Ag at 3.10 Å. At a charge of +1, with one unpaired electron and 83% of the atoms' spin on one Pd, it has 8 F at 2.58 to 2.72 Å and 2 Ag at 3.06 to 3.11 Å.", "Formation energy, not settled: 4.17 eV with the Fermi level in mid-gap (1.29 eV at the valence-band top and 5.57 eV or less at the conduction-band bottom), under the conditions of growth that favour the defect most, with a chemical potential, counted from the element at 0 K, of −8.54 eV for Ba, in equilibrium with solid AgF from our own calculations, solid Ag₂PdF₄ (structure by analogy), solid Ba₂PdF₆ from the Materials Project and solid Ag₅F₄ from our own calculations. Under the conditions that favour it least, it costs 0.05 eV more. These energies put the crystal 66 meV per atom above its competing phases of other formulas, so it is taken as level with them, which narrows the chemical potentials' range or fixes them.", "At a charge of +2 the defect can capture an electron from the conduction-band bottom, which frees 2.05 eV. Its luminescence isn't settled, since with the atoms held the charge of +1 didn't stay on the defect, so these numbers are only for information. The atoms then move, by 5.8 amu^½ Å in mass-weighted distance, and give 0.98 eV to phonons, so the emission peaks at 1.08 eV. Of that relaxation, 0.33 eV is the correction for the cell's size, mostly for the ions' polarisation beyond it. The motion and its forces are only those within the cell. By the forces that set off that motion, the phonons' mean energy is 33 meV, and so the Huang–Rhys factor is 30. That makes the band 0.42 eV wide at half its height in the cold, and 0.56 eV at 300 K. The two states' parabolas cross 0.30 eV up, which is the classical barrier to capture without light. Any error in HSE06's gap passes into these energies.", "At a charge of +1 and 0 at least one starting structure didn't settle, or rearranged the whole cell, and is left out.", "These further numbers aren't settled. States at a charge of +1 and 0 aren't counted, since the whole cell rearranged. If they are counted, then by r²SCAN's own states, at +2, +1 and 0, (+2/+1) lies 1.23 eV above the valence-band top, and (+1/0) lies 1.57 eV below the conduction-band bottom."], "on_the_method": {"known_error": "This sort of defect wasn't checked systematically, but donors' levels deeper than 0.1 eV were 0.4 eV from measured ones on average, and anion vacancies' 0.6 eV; formation energies were 0.5 eV off for Schottky and Frenkel pairs, nearly all in halides, and a like calculation of neutral oxygen vacancies was 0.8 eV off."}}, "run_times": {"this_property": ["Our DFT code, r²SCAN single point (10 atoms, 60 k-points): 12 s on 4 vCPUs (Intel Xeon).", "Our DFT code, HSE06 single point with band energies (10 atoms, 60 k-points, bands at 3 k-points): 2.1 min on 16 vCPUs (Intel Xeon).", "Our DFT code, r²SCAN single point with band energies (10 atoms, 144 k-points, bands at 4 k-points): 13 s on 4 vCPUs (Intel Xeon).", "Our DFT code, r²SCAN DFPT Γ-point phonons, permittivity and Born charges with their ground state (10 atoms, 96 k-points, further k-points of its own for the field's response): 77 s on 16 vCPUs (Intel Xeon).", "pydefect, finite-size charge corrections, 11 runs: 2 to 3 s each on 4 vCPUs, summing to 26 s.", "Its runs, timed or not, include those on the perfect crystal, and any on an element, but not those behind its hull of competing phases."]}}